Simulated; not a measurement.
{"formula": "Hf6Rh5Zn", "space_group": "Immm", "property": "electric field gradients and quadrupole couplings", "method": {"name": "r²SCAN", "program": "dft", "known_error": "In our tests on 74 crystals, 83 quadrupole couplings of various elements lay typically 10% from the measured ones, and within 25% four times in five, though small ones can be far off."}, "notes": ["The gradients are for atoms at rest. Vzz is the tensor's principal value of largest size. A coupling is the size of eQVzz/h, for the isotope's tabulated quadrupole moment Q (Stone, IAEA, INDC(NDS)-0833, 2021). A site's number counts its element's sites in the structure's order.", "Spin–orbit coupling is left out, which can move the gradients at and beside Hf. In our tests it moved some heavy elements' by next to nothing, and Bi's in Bi₂Se₃ by over half."], "caution": "Some of these results are doubtful; see the notes after them.", "structure": {"cell": {"a": 4.596, "b": 6.516, "c": 13.94}, "sites": [["Hf", "4g", 0, 0.2444, 0], ["Hf", "8l", 0, 0.2526, 0.3326], ["Rh", "2b", 0, 0.5, 0.5], ["Rh", "4i", 0, 0, 0.1752], ["Rh", "4j", 0.5, 0, 0.3443], ["Zn", "2c", 0.5, 0.5, 0]], "relaxed_in": "r²SCAN", "starting_structure": "a calculated one from the Alexandria database"}, "values": {"sites": {"Hf1": {"Vzz_1e21_V_per_m2": -6.69, "asymmetry": 0.9, "isotope": "177Hf", "quadrupole_coupling_size_MHz": 545, "highest_NQR_line_MHz": 107}, "Hf2": {"Vzz_1e21_V_per_m2": 7.27, "asymmetry": 0.19, "isotope": "177Hf", "quadrupole_coupling_size_MHz": 592, "highest_NQR_line_MHz": 126}, "Rh1": {"Vzz_1e21_V_per_m2": -6.75, "asymmetry": 0.44}, "Rh2": {"Vzz_1e21_V_per_m2": 0.91, "asymmetry": 0.68}, "Rh3": {"Vzz_1e21_V_per_m2": 2.68, "asymmetry": 0.94}, "Zn": {"Vzz_1e21_V_per_m2": -0.46, "asymmetry": 0.96, "Vzz_axis": "along c", "isotope": "67Zn", "quadrupole_coupling_size_MHz": 1.34, "highest_NQR_line_MHz": 0.358}}}, "ground_state": {"method": "r²SCAN", "program": "dft", "energy_above_hull_meV_per_atom": 75, "magnetic_order": "none"}, "notes_on_the_results": {"notes": ["At Hf1, Hf2, Rh1, Rh2 and Rh3, a coarser mesh of k-points may change the gradient by up to a quarter, or by 0.04 × 10²¹ V/m² where it is small.", "Where the asymmetry is near 1, Vzz's sign and axis say little."]}, "run_times": {"this_property": ["r²SCAN single point with electric field gradients, 2 runs (12 atoms): 19 s (480 k-points) and 54 s (960 k-points) on 16 vCPUs (Intel Xeon)."]}}